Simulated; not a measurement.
{"formula": "CrF2", "space_group": "P2_1/c", "property": "relaxed structure and ground state", "method": {"name": "LAK", "program": "VASP 6.6.1", "in_general": "The crystal is relaxed with density functional theory in VASP, a plane-wave PAW code, using LAK, a meta-GGA functional, with spin. DFT starts from a learned potential's guess (PET-MAD or PET-OMat) where that lies near the starting structure, and from the starting structure too where the guess goes far. A few collinear magnetic orders are tried wherever a moment survives, and the relaxation keeps the starting symmetry unless such an order lowers it. All this is at 0 K, for perfectly ordered crystals, without zero-point energy, spin–orbit coupling, a Hubbard U or long-range dispersion forces. VASP gives the energies, forces and stresses, and our own optimiser moves the atoms and the cell, with the stress corrected for the finite cutoff."}, "values": {"volume_Å3_per_atom": 13.2, "density_g_per_cm3": 3.77, "formation_energy_eV_per_atom": -2.934, "band_gap_eV": 1.74, "least_direct_gap_eV": 1.85, "magnetic_order": "ferromagnetic", "net_spin_moment_μB_per_formula_unit": 4.0, "largest_atomic_spin_moment_μB": 3.11}, "structure": {"cell": {"a": 3.59, "b": 4.704, "c": 5.553, "beta": 122.41}, "sites": [["Cr", "2a", 0, 0, 0], ["F", "4e", 0.2486, 0.2005, 0.799]], "relaxed_in": "LAK", "starting_structure": "a measured one from the Crystallography Open Database", "before_relaxation": {"space_group": "P2_1/c", "cell": {"a": 3.505, "b": 4.718, "c": 5.561, "beta": 122.27}, "sites": [["Cr", "2a", 0, 0, 0], ["F", "4e", 0.253, 0.203, 0.797]]}}, "measured": ["Measured at an unlisted temperature: a = 3.505 Å, b = 4.718 Å, c = 5.561 Å and β = 122.27° (Wyckoff, Crystal Structures, volume 1, 1963; COD 9009095). The relaxed volume is 1.8% larger. In the measured cell, the relaxed fractional coordinates put every atom within 0.03 Å of its measured place."], "notes_on_the_results": {"notes": ["Relaxed CrF₂: space group P2_1/c, 6 atoms in the primitive cell, 13.20 Å³ per atom, 3.77 g/cm³", "Neighbours: Cr has 6 F (2 at 1.99, 2 at 2.00 and 2 at 2.49 Å) [CrF₆ octahedron, uneven bonds, angles 74 to 106°]. F has 3 Cr (1 at 1.99, 1 at 2.00 and 1 at 2.49 Å, the nearest two 132° apart). The shortest Cr–Cr distance is 3.59 Å.", "The strongest bonds, judged by their lengths, form a three-dimensional network, which would be layers without the Cr–F bonds of 2.49 Å or more.", "Formation energy: −2.934 eV per atom, from antiferromagnetic bcc Cr (space group Im-3m) and F₂ molecules.", "Magnetism: ferromagnetic, with a net moment of 4.00 μB per formula unit (μ₀M = 1.178 T). The moments within atomic spheres, whose radii are about 0.4 of each atom's shortest bond and so grow with it, are Cr 3.11, F 0.05 μB.", "This is the lowest state found from 11 collinear starts. On the structure relaxed from parallel spins, rougher runs with fewer k-points give the states these energies in meV per Cr, by the share of Cr–Cr pairs that are opposed: none at 3.60 Å, half at 3.63 Å and all at 4.73 Å, −3.4; none at 3.60 Å, half at 3.63 Å and none at 4.73 Å, −2.8; parallel, 0; none at 3.60 Å, all at 3.63 Å and none at 4.73 Å, +3.6; all at 3.60 Å, all at 3.63 Å and all at 4.73 Å, +3.8. With each relaxed and with the full k-points, the best other state lies 6.8 meV per Cr higher. The list leaves out further states, from +1.7 up.", "Band gap (LAK): 1.74 eV, indirect, from the zone-boundary point k = (0, 0.5, 0.5) to a point near k = (0.23, 0, −0.08). Both edges belong to the majority spin. The least direct gap within one spin is 1.85 eV, at a point near k = (0.2, 0.03, −0.06). Here k is in the reciprocal axes of the conventional cell."]}, "run_times": {"this_calculation": ["VASP, LAK single point, 17 runs (spin-polarised, light settings): from 1.8 min (6 atoms, 60 k-points) to 6.1 min (12 atoms, 36 k-points) on 4 vCPUs, summing to 61 min.", "VASP, LAK single point, 2 runs (spin-polarised): 2.7 min (24 atoms, 15 k-points, light settings) and 32 min (12 atoms, 135 k-points) on 16 vCPUs.", "The learned potential PET-OMat, finite-difference Hessian to precondition DFT's relaxation, 5 runs: from 8 s (6 atoms) to 17 s (12 atoms) on 4 vCPUs, summing to 56 s.", "VASP, LAK relaxation, 4 runs (spin-polarised): from 4.3 min (6 atoms, 60 k-points, 7 steps) to 27 min (12 atoms, 30 k-points, 5 steps) on 16 vCPUs, summing to 42 min.", "VASP, LAK relaxation, 2 runs (12 atoms, spin-polarised, 3 steps): 11 min (135 k-points) and 41 min (144 k-points) on 32 vCPUs (AMD EPYC).", "VASP, LAK single point with band energies (6 atoms, 270 k-points, bands at 240 k-points, spin-polarised): 6.6 min on 16 vCPUs (AMD EPYC).", "Together these used 54 vCPU-hours."]}}